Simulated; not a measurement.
{"formula": "BaHgSnS4", "space_group": "Ama2", "property": "orbital make-up of the electronic states", "method": {"name": "r²SCAN+rVV10, with Löwdin's projections of the states", "program": "our DFT code", "known_error": "In our tests on 61 crystals, our DFT code and VASP agreed within 0.05 eV on a centre and 1 point on a share nine times in ten, but another choice of orbitals often changes a share by 10 to 60% of itself, and typically moves a centre by 0.1 eV, or by 0.3 for an early metal's d and 0.7 for a metal's p."}, "notes": ["Our DFT code projects the states on free atoms' orbitals, made orthogonal by Löwdin's method, and our own script averages over energy, so counts and shares are approximate.", "A shell's centre is the mean energy of the middle 80% of its filled states, over all its element's atoms, and its marks are the means around their 10% and 90% points. Its count includes its share of the bonds, so a formally empty shell has one too.", "Energies are from the valence-band top, and states are counted down to −17 eV. A shell may have gaps between its marks, so its centre is a mean and needn't be a level. Weight in a distant band can pull a mark far out, and the centre too.", "The shares of the highest filled and the lowest empty state are means over any states that are degenerate with them. Those within 0.3 eV can differ, since a flatter band nearby can outweigh that state.", "The empty d shell of Ba is projected on for the shares, and not for the counts.", "The d shell of Ba is wide enough to take in part of the neighbours' states, so its weight in the filled states can be too high.", "These states are calculated without spin–orbit coupling, which would split Ba 5p, Hg 5d and Sn 5p.", "The remaining notes are on the crystal's structure and ground state.", "A measured crystal that otherwise matches it is reported with a distortion to a lower symmetry, which the calculated one lacks.", "The gap in r²SCAN+rVV10 is typically 20 to 30% too narrow, by our tests."], "caution": "Some of these results are doubtful; see the notes after them.", "structure": {"cell": {"a": 10.829, "b": 10.831, "c": 6.663}, "sites": [["Ba", "4a", 0, 0, 0], ["Hg", "4b", 0.25, 0.1749, 0.45], ["Sn", "4b", 0.25, 0.2875, 0.9853], ["S", "4b", 0.25, 0.0959, 0.7913], ["S", "4b", 0.25, 0.4477, 0.747], ["S", "8c", 0.079, 0.2658, 0.2151]], "relaxed_in": "r²SCAN+rVV10", "starting_structure": "a calculated one from the Materials Project"}, "values": {"filled_shells": {"Ba 5p": {"electrons_per_atom": 6.0, "centre_eV": -11.73, "lower_mark_eV": -12.5, "upper_mark_eV": -11.1}, "Hg 5d": {"electrons_per_atom": 9.9, "centre_eV": -5.91, "lower_mark_eV": -6.5, "upper_mark_eV": -4.6}, "Sn 5s": {"electrons_per_atom": 1.2, "centre_eV": -8.1, "lower_mark_eV": -13.2, "upper_mark_eV": -5.2}, "Sn 5p": {"electrons_per_atom": 2.0, "centre_eV": null, "lower_mark_eV": null, "upper_mark_eV": -2.2}, "S 3p": {"electrons_per_atom": 4.9, "centre_eV": -1.77, "lower_mark_eV": -4.7, "upper_mark_eV": -0.4}}, "shares_within_0.3_eV_of_the_valence_band_top_percent": {"S 3p": 89, "Hg 5d": 6, "Ba 5d": 2, "Sn 5p": 1, "the rest": 3}, "shares_within_0.3_eV_of_the_conduction_band_bottom_percent": {"S 3p": 34, "Sn 5s": 15, "Ba 5d": 8, "Sn 5p": 2, "Hg 5d": 1, "the rest": 40}, "shares_of_the_highest_filled_state_percent": {"S 3p": 89, "Hg 5d": 7, "Ba 5d": 1, "Sn 5p": 1, "the rest": 2}, "shares_of_the_lowest_empty_state_percent": {"S 3p": 31, "Sn 5s": 11, "Hg 5d": 2, "the rest": 56}}, "ground_state": {"method": "r²SCAN+rVV10", "program": "our DFT code", "energy_above_hull_meV_per_atom": 4, "magnetic_order": "none"}, "notes_on_the_results": {"notes": ["Part of Sn 5p lies far down, among the s bands, which pull its lower mark down to −12.3 eV, and can pull its centre too, which comes out at −5.65 eV, so neither is given as a value.", "The highest energy at which Ba 5p holds most of the states is −10.93 eV, and the next band begins 4.05 eV above that.", "The rest of the states lies in shells that aren't named, such as most elements' outer s, or in no orbital, as between the atoms. At the conduction-band bottom it is so large that the named shells are a poor description. Most metals' empty p shells aren't projected on, so their neighbours' counts and shares take in part of that weight."]}, "run_times": {"this_property": ["Our DFT code, r²SCAN+rVV10 single point with density of states, 2 runs (14 atoms, 75 k-points, 500-point k-mesh for the density of states): 42 to 46 s each on 16 vCPUs (AMD EPYC).", "Of these, the runs added for the analysis of the shells (methods run: r²SCAN+rVV10) used 12 vCPU-minutes.", "Of these, the runs added for the analysis of the band edges (methods run: r²SCAN+rVV10) used 11 vCPU-minutes.", "A calculation may also rest on runs that weren't added for it."]}}